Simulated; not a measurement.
{"formula": "Mg2ZnO3", "space_group": "Cmc2_1", "property": "point defect", "of": {"defect": "Li on Mg's site"}, "method": {"name": "HSE06 supercell at one k-point, with the atoms held where r²SCAN left them after a search in PBEsol, and corrected for its size", "program": "VASP 6.6.1, with our DFT code for the band gap and the permittivities, and pydefect 0.10.1 for the correction", "known_error": "Only two deep acceptors' levels were checked, which were 0.06 and 0.13 eV deeper than measured; it binds localised holes less deeply than our study in r²SCAN, by up to 2 eV in the widest gaps."}, "notes": ["Charges from +1 to −1 were calculated, in a supercell of 72 atoms whose images lie 9.8 Å apart. There, at one mean-value k-point, away from Γ, VASP relaxed ten defect structures with PBEsol, and then, with r²SCAN, the best at each charge that the defect held. A relaxation stops, often at its first step in the second functional, once it is predicted to gain under 4 meV more in the first or 8 meV in the second, and that gain is counted. One that runs out of steps may have up to 50 meV left. The size correction (after Kumagai and Oba) uses a static permittivity of 6.1 to 7.3 by axis.", "Only the nearest neighbours are listed, so longer bonds may be left out.", "The remaining notes are on the crystal's structure and ground state.", "The gap in r²SCAN is typically 20 to 30% too narrow, by our tests."], "caution": "Some of these results are doubtful; see the notes after them.", "values": {"host_band_gap_eV": 4.3, "stable_charges": [0, -1], "further_charges_may_be_stable": true, "transition_levels": [{"charges": "0/-1", "above_valence_band_eV": 0.92, "below_conduction_band_eV": 3.38}]}, "structure": {"cell": {"a": 9.781, "b": 5.645, "c": 5.131}, "sites": [["Mg", "8b", 0.1663, 0.168, 0], ["Zn", "4a", 0, 0.3324, 0.4979], ["O", "4a", 0, 0.3329, 0.8865], ["O", "8b", 0.1677, 0.1648, 0.3856]], "relaxed_in": "r²SCAN", "starting_structure": "a calculated one from the Alexandria database"}, "ground_state": {"method": "r²SCAN", "program": "our DFT code", "energy_above_hull_meV_per_atom": 72, "magnetic_order": "none"}, "notes_on_the_results": {"notes": ["VASP then ran HSE06 on two of the defect's structures and on the perfect cell, with the atoms held. Those are the states that were stable in r²SCAN or might become so, and the hybrid hasn't tested any other charge. The valence-band top is the perfect cell's highest level, moved by r²SCAN's step from its k-point to the true top, and the gap of 4.3 eV is HSE06's by our DFT code.", "As the Fermi level rises through the gap, the defect's charge goes from 0 to −1. (0/−1) lies 0.92 eV above the valence-band top and 3.38 eV below the conduction-band bottom. No positive state was found to be stable in the gap (but no starting structure put a second hole into the first one's distortion).", "Counting from the valence-band top, the study from r²SCAN's energies, in the same gap, has (0/−1) at 1.52 eV. That study's energy at a charge of 0 isn't plain r²SCAN's, whose self-interaction tends to spread a carrier. The trapped hole's energy is taken from its orbital, as calculated in the same structure without that carrier.", "At a charge of −1, it has 4 O at 1.98 to 2.00 Å, where Mg had 4 O at 1.97 Å. At a charge of 0, with one unpaired electron and 73% of the atoms' spin on one O, it has 3 O at 1.92 Å, where Mg had 4 O at 1.97 Å (of which 1 O is now 2.43 Å away), and lies 0.3 Å off the site.", "With self-interaction taken out, the study in r²SCAN traps a hole 1.52 eV from the valence-band top, at a charge of 0. Methods can differ by half an eV or more on such a carrier, even on one structure.", "HSE06 often makes so wide a gap too narrow, by a few tenths of an eV or, in the widest, by over 2 eV, so levels may lie further from one edge or both than is given, and one just inside the true gap may be missed.", "The remaining notes are on the crystal's structure and ground state.", "Another structure of this formula, one from the Materials Project in space group P-3m1, lies 38 meV per atom below the crystal."]}, "run_times": {"this_property": ["Our DFT code, r²SCAN single point (12 atoms, 72 k-points): 8 s on 4 vCPUs (AMD EPYC).", "Our DFT code, HSE06 single point (12 atoms, 36 k-points): 18 s on 16 vCPUs (AMD EPYC).", "Our DFT code, r²SCAN single point with band energies (12 atoms, 150 k-points, bands at 4 k-points): 12 s on 4 vCPUs (AMD EPYC).", "Our DFT code, r²SCAN DFPT Γ-point phonons, permittivity and Born charges with their ground state (12 atoms, 72 k-points, further k-points of its own for the field's response): 24 s on 16 vCPUs (AMD EPYC).", "pydefect, finite-size charge corrections, 17 runs: 2 to 3 s each on 4 vCPUs (AMD EPYC), summing to 39 s.", "Its runs, timed or not, include those on the perfect crystal, and the semilocal search for the defect's structures."]}}